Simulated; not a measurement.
{"formula": "Ag2Pb3Br8", "space_group": "C2/m", "property": "electric field gradients and quadrupole couplings", "method": {"name": "r²SCAN+rVV10", "program": "dft", "known_error": "In our tests on 74 crystals, 83 quadrupole couplings of various elements lay typically 10% from the measured ones, and within 25% four times in five, though small ones can be far off."}, "notes": ["The gradients are for atoms at rest. Vzz is the tensor's principal value of largest size. A coupling is the size of eQVzz/h, for the isotope's tabulated quadrupole moment Q (Stone, IAEA, INDC(NDS)-0833, 2021). A site's number counts its element's sites in the structure's order.", "Spin–orbit coupling is left out, which can move the gradients at and beside Pb. In our tests it moved some heavy elements' by next to nothing, and Bi's in Bi₂Se₃ by over half.", "We haven't compared a gradient at Pb1 and Pb2 with measurement, so the known error doesn't cover it.", "The remaining notes are on the crystal's structure and ground state.", "r²SCAN+rVV10 puts Cu's and Ag's filled d levels too high, so such a compound's gap is typically 1 to 2 eV too narrow, and can close.", "With spin–orbit coupling a gap in r²SCAN+rVV10 is usually too narrow, so it needn't be nearer the real one than the gap without."], "caution": "Some of these results are doubtful; see the notes after them.", "values": {"sites": {"Ag": {"Vzz_1e21_V_per_m2": 10.2, "asymmetry": 0.05}, "Pb1": {"Vzz_1e21_V_per_m2": 7.65, "asymmetry": 0.33}, "Pb2": {"Vzz_1e21_V_per_m2": 6.52, "asymmetry": 0.5}, "Br1": {"Vzz_1e21_V_per_m2": 2.95, "asymmetry": 0.14, "Vzz_axis": "towards a neighbouring Ag", "isotope": "79Br", "quadrupole_coupling_size_MHz": 22.0, "highest_NQR_line_MHz": 11.0}, "Br2": {"Vzz_1e21_V_per_m2": -11.1, "asymmetry": 0.88, "Vzz_axis": "at 69° to its shortest bond (to Ag)", "isotope": "79Br", "quadrupole_coupling_size_MHz": 83.1, "highest_NQR_line_MHz": 46.6}, "Br3": {"Vzz_1e21_V_per_m2": 11.2, "asymmetry": 0.98, "isotope": "79Br", "quadrupole_coupling_size_MHz": 83.9, "highest_NQR_line_MHz": 48.2}}}, "structure": {"cell": {"a": 13.421, "b": 8.927, "c": 7.704, "beta": 112.59}, "sites": [["Ag", "4i", 0.3813, 0, 0.9217], ["Pb", "2a", 0, 0, 0], ["Pb", "4h", 0, 0.2542, 0.5], ["Br", "4i", 0.1352, 0, 0.7582], ["Br", "4i", 0.3674, 0, 0.2558], ["Br", "8j", 0.131, 0.2446, 0.2578]], "relaxed_in": "r²SCAN+rVV10", "starting_structure": "a calculated one from the Alexandria database"}, "ground_state": {"method": "r²SCAN+rVV10", "program": "dft", "energy_above_hull_meV_per_atom": 44, "magnetic_order": "none"}, "notes_on_the_results": {"notes": ["By Löwdin's projections, Br1's p orbital along the axis of Vzz holds 1.81 electrons, and the two across it 1.81 each on average; Br2's p orbital along the axis of Vzz holds 1.88 electrons, and the two across it 1.77 each on average; Br3's p orbital along the axis of Vzz holds 1.77 electrons, and the two across it 1.83 each on average. These counts move charge from anions to cations, so they compare only between sites with like neighbours, and to about 0.03 electron. In our tests an imbalance of under 0.2 electron followed the gradient poorly.", "Where the asymmetry is near 1, Vzz's sign and axis say little."]}, "run_times": {"this_property": ["r²SCAN+rVV10 single point with electric field gradients (13 atoms, 105 k-points): 17 s on 16 vCPUs (Intel Xeon).", "r²SCAN+rVV10 single point (13 atoms, 105 k-points): 8 s on 16 vCPUs (AMD EPYC).", "Together these used 6.7 vCPU-minutes."]}}